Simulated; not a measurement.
{"formula": "CaIrGa5", "space_group": "P4/mmm", "property": "orbital make-up of the electronic states", "method": {"name": "r²SCAN, with Löwdin's projections of the states", "program": "our DFT code", "known_error": "In our tests on 61 crystals, our DFT code and VASP agreed within 0.05 eV on a centre and 1 point on a share nine times in ten, but another choice of orbitals often changes a share by 10 to 60% of itself, and typically moves a centre by 0.1 eV, or by 0.3 for an early metal's d and 0.7 for a metal's p."}, "notes": ["Our DFT code projects the states on free atoms' orbitals, made orthogonal by Löwdin's method, and our own script averages over energy, so counts and shares are approximate.", "A shell's centre is the mean energy of the middle 80% of its filled states, over all its element's atoms, and its marks are the means around their 10% and 90% points. Its count includes its share of the bonds, so a formally empty shell has one too.", "Energies are from the Fermi level, and states are counted down to −12 eV, or −17 for Ga 4s and Ga 4p. A shell may have gaps between its marks, so its centre is a mean and needn't be a level. Weight in a distant band can pull a mark far out, and the centre too.", "Densities of states are of both spins, and are converged to about 5%, except beside narrow peaks and in dips. Those at the Fermi level are averaged over about 0.1 eV, so beside a steep edge they take in its tail.", "The rest of the states lies in shells that aren't named, such as most elements' outer s, or in no orbital, as between the atoms. Most metals' empty p shells aren't projected on, so their neighbours' counts and shares take in part of that weight.", "The empty d shell of Ca is projected on for the shares, and not for the counts.", "The d shell of Ca is wide enough to take in part of the neighbours' states, so its weight at the Fermi level can be too high.", "These states are calculated without spin–orbit coupling, which would split Ir 5d."], "values": {"filled_shells": {"Ir 5d": {"electrons_per_atom": 8.1, "centre_eV": -3.24, "lower_mark_eV": -5.5, "upper_mark_eV": -1.3}, "Ga 4s": {"electrons_per_atom": 1.2, "centre_eV": -6.31, "lower_mark_eV": -9.4, "upper_mark_eV": -2.1}, "Ga 4p": {"electrons_per_atom": 2.1, "centre_eV": -3.44, "lower_mark_eV": -8.0, "upper_mark_eV": -0.7}}, "states_at_the_fermi_level_per_eV_per_atom": 0.28, "mean_states_per_eV_per_atom_in_ranges_from_the_fermi_level": {"−1.5 to 0 eV": 0.41, "−0.3 to 0 eV": 0.31, "0 to 0.3 eV": 0.29, "0 to 1.5 eV": 0.33}, "shares_at_the_fermi_level_percent": {"Ga 4p": 58, "Ir 5d": 16, "Ca 3d": 14, "Ga 4s": 10, "the rest": 3}, "states_at_the_fermi_level_per_eV_per_atom_of_its_element": {"Ca 3d": 0.27, "Ir 5d": 0.31, "Ga 4s": 0.039, "Ga 4p": 0.23}}, "structure": {"cell": {"a": 4.339, "c": 6.791}, "sites": [["Ca", "1a", 0, 0, 0], ["Ir", "1b", 0, 0, 0.5], ["Ga", "1c", 0.5, 0.5, 0], ["Ga", "4i", 0, 0.5, 0.3029]], "relaxed_in": "r²SCAN", "starting_structure": "a calculated one from the Alexandria database"}, "ground_state": {"method": "r²SCAN", "program": "our DFT code", "energy_above_hull_meV_per_atom": 60, "magnetic_order": "none"}, "notes_on_the_results": {"notes": ["Within 1.5 eV of the Fermi level the density of states, per eV and atom and averaged over about 0.1 eV, is highest (0.52) at −1.35 eV. Within 1.5 eV of the Fermi level it is lowest (0.25) at +0.55 eV."]}, "run_times": {"this_property": ["Our DFT code, r²SCAN single point with density of states, 2 runs (7 atoms, 384 k-points, 2,250-point k-mesh for the density of states): 36 to 38 s each on 4 vCPUs (AMD EPYC).", "Of these, the runs added for the analysis of the shells (methods run: r²SCAN) used 2.5 vCPU-minutes.", "Of these, the runs added for the analysis of the Fermi level (methods run: r²SCAN) used 2.4 vCPU-minutes.", "A calculation may also rest on runs that weren't added for it."]}}